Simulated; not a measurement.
{"formula": "Nb2Se", "space_group": "C2/m", "property": "pair of antisites", "of": {"defect": "Nb and Se on each other's sites", "charge": 0}, "method": {"name": "r²SCAN supercell, relaxed in a fixed cell", "program": "dft", "known_error": "It wasn't checked against measurement; in seven tests a larger cell changed it by up to 0.34 eV, and may change it by more where the two atoms aren't neighbours or leave their sites."}, "notes": ["Two nearby atoms of unlike elements, from among Nb and Se, were exchanged in a supercell of 60 atoms that repeats every 9.4 Å, and all atoms were relaxed in the fixed cell.", "An element's sites are numbered in the order in which the structure lists them."], "structure": {"cell": {"a": 14.044, "b": 3.434, "c": 9.35, "beta": 92.42}, "sites": [["Nb", "4i", 0.0849, 0, 0.3978], ["Nb", "4i", 0.2172, 0, 0.1221], ["Nb", "4i", 0.2565, 0, 0.6229], ["Nb", "4i", 0.4141, 0, 0.3546], ["Se", "4i", 0.1401, 0, 0.8594], ["Se", "4i", 0.4235, 0, 0.8148]], "relaxed_in": "r²SCAN", "starting_structure": "a measured one from the Crystallography Open Database"}, "values": {"energy_to_exchange_two_nearby_atoms_eV": 3.24}, "ground_state": {"method": "r²SCAN", "program": "dft", "energy_above_hull_meV_per_atom": 0, "magnetic_order": "none"}, "notes_on_the_results": {"notes": ["The cheapest pair that stays exchanged is Nb4–Se1 (2.72 Å), whose exchange takes 3.24 eV.", "The mean distance to the atoms that were nearest to each site goes from 2.88 to 2.89 Å with Se on Nb4's site (7 Nb and 2 Se, which end at 2.52 to 3.35 Å) and from 2.69 to 2.94 Å with Nb on Se1's site (5 Nb and 1 Se, which end at 2.63 to 3.20 Å). The distances that shorten by 0.4 Å or more, to under 3.6 Å, are 1 Nb–Se from 3.43 to 2.69 Å, 1 Nb–Se from 3.50 to 2.86 Å, 1 Nb–Se from 3.42 to 3.00 Å and 1 Nb–Se from 3.64 to 3.14 Å. One Nb atom moves by 0.8 Å.", "A learned potential (PET-OMat) gave DFT its first guesses, and found no other low minimum by pushing the atoms around this pair, leaving aside any in which it goes back. Also relaxed: Nb1–Se1 (3.89 Å), 0.14 eV higher; Nb1–Se1 (4.35 Å), 0.16 eV higher; Nb2–Se2 (2.70 Å), 0.29 eV higher; Nb4–Se2 (2.83 Å), 0.33 eV higher; Nb1–Se2 (2.63 Å), 0.37 eV higher; Nb3–Se1 (2.80 Å), 0.67 eV higher; Nb2–Se1 (4.33 Å), 2.51 eV higher. Part of that comparison is only on the relaxation's coarser k-points. Nb2–Se1 (2.64 Å) doesn't count, since on relaxing one of the two atoms goes back to its own site. A further pair was relaxed only with that potential, which puts Nb3–Se2 (2.89 Å) higher, though it can misrank them. The relaxation kept any symmetry that the pair has, which may be all that stops its atoms from going back."]}, "run_times": {"this_property": ["The learned potential PET-OMat, relaxations of a supercell with an antisite pair, 2 runs (60 atoms): 32 s (1 defect position) and 37 s (9 defect positions) on 16 vCPUs (AMD EPYC).", "r²SCAN relaxation in a fixed cell, 12 runs (60 atoms, 16 k-points): from 72 s (5 steps) to 2.7 min (12 steps) on 16 vCPUs (AMD EPYC), summing to 21 min.", "r²SCAN single point, 24 runs: from 21 s (12 atoms, 640 k-points) to 4.9 min (60 atoms, 128 k-points) on 16 vCPUs (AMD EPYC), summing to 52 min.", "r²SCAN single point (12 atoms, 80 k-points): 14 s on 4 vCPUs (AMD EPYC).", "Together these used 20 vCPU-hours.", "Its runs, timed or not, include those on the perfect crystal."]}}